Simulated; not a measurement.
{"formula": "Zr2FePt3Si4", "space_group": "P-4m2", "property": "electric field gradients and quadrupole couplings", "method": {"name": "r²SCAN", "program": "dft", "known_error": "These runs use the DFT code's usual PAW data, as the ground state did."}, "notes": ["The gradients are for atoms at rest. Vzz is the tensor's principal value of largest size. A coupling is the size of eQVzz/h, for the isotope's tabulated quadrupole moment Q (Stone, IAEA, INDC(NDS)-0833, 2021). A site's number counts its element's sites in the structure's order.", "Spin–orbit coupling is left out, which can move the gradients at and beside Pt. In our tests it moved some heavy elements' by next to nothing, and Bi's in Bi₂Se₃ by over half.", "The remaining notes are on the crystal's structure and ground state.", "r²SCAN puts the magnetic metals Cr, Fe and Co too low in energy beside many of their compounds, so one that has been made can seem unstable, most of all where that element is among its competing phases.", "r²SCAN can give a metal moments that are too large, or that the real one lacks, and can choose the wrong order."], "caution": "Some of these results are doubtful; see the notes after them.", "structure": {"cell": {"a": 3.825, "c": 10.665}, "sites": [["Zr", "2g", 0, 0.5, 0.2186], ["Fe", "1a", 0, 0, 0], ["Pt", "1b", 0.5, 0.5, 0], ["Pt", "2g", 0, 0.5, 0.6407], ["Si", "1c", 0.5, 0.5, 0.5], ["Si", "1d", 0, 0, 0.5], ["Si", "2g", 0, 0.5, 0.8635]], "relaxed_in": "r²SCAN", "starting_structure": "a calculated one from the Alexandria database"}, "values": {"sites": {"Zr": {"Vzz_1e21_V_per_m2": 4.62, "asymmetry": 0.24, "isotope": "91Zr", "quadrupole_coupling_size_MHz": 19.6, "highest_NQR_line_MHz": 5.83}, "Fe": {"Vzz_1e21_V_per_m2": -11.3, "asymmetry": 0.05}, "Pt1": {"Vzz_1e21_V_per_m2": -4.8, "asymmetry": 0.13, "Vzz_axis": "along c"}, "Pt2": {"Vzz_1e21_V_per_m2": -19.0, "asymmetry": 0.07, "Vzz_axis": "along c (towards a neighbouring Si)"}, "Si1": {"Vzz_1e21_V_per_m2": -2.17, "asymmetry": 0.03}, "Si2": {"Vzz_1e21_V_per_m2": -2.17, "asymmetry": 0.01}, "Si3": {"Vzz_1e21_V_per_m2": -1.01, "asymmetry": 0.74}}}, "ground_state": {"method": "r²SCAN", "program": "dft", "energy_above_hull_meV_per_atom": 38, "magnetic_order": "ferrimagnetic", "kind_of_order_is_decided_in_this_method": false}, "notes_on_the_results": {"notes": ["By Löwdin's projections in the DFT code, Pt1's d orbitals hold 8.90 electrons, and dxy + dx²−y² − (dxz + dyz)/2 − dz² is +0.01, with z along the axis of Vzz; Pt2's d orbitals hold 8.94 electrons, and dxy + dx²−y² − (dxz + dyz)/2 − dz² is +0.04, with z along the axis of Vzz. These counts move charge from anions to cations, so they compare only between sites with like neighbours, and to about 0.03 electron. A positive imbalance makes Vzz more positive, but uneven p orbitals, which aren't counted, often outweigh it.", "The gradient at Pt1 and Pt2 is what is left of large parts that cancel.", "At Zr, Fe, Si1, Si2 and Si3, a coarser mesh of k-points may change the gradient by up to a quarter, or by 0.04 × 10²¹ V/m² where it is small.", "We haven't compared a gradient at Pt1 and Pt2 with measurement, so the known error doesn't cover it.", "The gradients are those of the magnetic state, whose order, uneven filling of the orbitals or slight distortion can give a site a gradient or an asymmetry that the structure's symmetry forbids. Where it makes a site's atoms differ, the largest is given. Vzz runs from −19.0 to −18.0 at Pt2, from +4.40 to +4.62 at Zr, from −11.3 to −2.1 at Fe, from −2.17 to −2.03 at Si2 and from −1.01 to +0.83 at Si3. An NQR line leaves out the hyperfine field of that order, which would split it.", "The remaining notes are on the crystal's structure and ground state.", "In its magnetic order, a distortion shifts atoms by up to 0.05 Å, which is averaged out in the structure that is given."]}, "run_times": {"this_property": ["r²SCAN single point with electric field gradients (20 atoms, 576 k-points, spin-polarised): 7.3 min on 16 vCPUs (Intel Xeon).", "r²SCAN single point with electric field gradients on a coarser k-mesh as a check (20 atoms, 320 k-points, spin-polarised): 2.5 min on 16 vCPUs (Intel Xeon).", "r²SCAN single point (20 atoms, 320 k-points, spin-polarised): 15 min on 16 vCPUs (AMD EPYC).", "Together these used 6.5 vCPU-hours."]}}